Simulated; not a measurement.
{"formula": "Er2O2S", "space_group": "P-3m1", "property": "band gap", "method": {"name": "HSE06, without phonons or spin–orbit coupling", "program": "our DFT code"}, "notes": ["Real 4f levels can lie within the gap, and absorb light below it.", "The remaining notes are on the crystal's structure and ground state.", "Er is calculated as trivalent, with its 4f electrons held in the core, so their moment and levels are left out. Its PAW file is pslibrary's, regenerated with an added f projector that was set by agreement with VASP."], "structure": {"cell": {"a": 3.739, "c": 6.522}, "sites": [["Er", "2d", "1/3", "2/3", 0.2836], ["O", "2d", "1/3", "2/3", 0.6289], ["S", "1a", 0, 0, 0]], "relaxed_in": "r²SCAN", "starting_structure": "a calculated one from the Materials Project"}, "values": {"band_gap_eV": 4.15, "gap_type": "indirect", "valence_top_at": "A", "conduction_bottom_at": "K", "least_direct_gap_eV": 4.29, "least_direct_gap_at": "Γ"}, "ground_state": {"method": "r²SCAN", "program": "our DFT code", "energy_above_hull_meV_per_atom": 0, "band_gap_eV": 3.45, "magnetic_order_without_4f_moments": "none"}, "notes_on_the_results": {"on_the_method": {"known_error": "In our tests on crystals other than halides to which it gave 4 to 6 eV, HSE06 missed 14 measured band gaps by 0.4 eV on average, nearly always too narrow, and 28 edges of absorption by as much, either way."}}, "run_times": {"this_property": ["Our DFT code, HSE06 single point with band energies (5 atoms, 75 k-points, bands at 3 k-points): 11 s on 16 vCPUs (AMD EPYC)."]}}